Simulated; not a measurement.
{"formula": "IrO2", "space_group": "P4_2/mnm", "property": "phonon-limited electrical resistivity", "method": {"name": "Harmonic phonons and their coupling to the electrons by linear response in r²SCAN, without spin–orbit coupling, and then the Boltzmann equation, whose result our own script scales to the converged plasma energy", "program": "dft", "known_error": "In our tests it gave 0.35 to 1.6 times the measured resistivities of 37 compounds, and typically 0.85 times."}, "notes": ["The mesh of phonons stands for a supercell 13 Å wide. The electrons' smearing of 0.4 eV, with which the phonons were calculated, can hide a weak charge-density wave.", "The resistivity that is given without an axis is the inverse of the conductivity's mean over directions, the mean free path is a mean too, and the plasma energy a root mean square.", "Spin–orbit coupling is left out, which may matter with Ir.", "In our tests on 20 superconductors, λ in r²SCAN was typically 1.5 times the value inferred from experiment."], "values": {"resistivity_300K_microohm_cm": 8.6, "resistivity_by_axis_300K_microohm_cm": {"a": 7.5, "c": 12}, "resistivity_rise_300K_percent_per_K": 0.57, "resistivity_77K_microohm_cm": 0.49, "resistivity_of_8nm_wire_along_best_of_three_axes_300K_microohm_cm": 20, "current_weighted_mean_free_path_300K_nm": 15, "drude_lifetime_300K_fs": 37, "electronic_thermal_conductivity_by_wiedemann_franz_300K_W_per_m_K": 85, "plasma_energy_eV": 3.9, "root_mean_square_fermi_speed_1e6_m_per_s": 0.37, "states_of_both_spins_at_fermi_level_per_eV_per_atom": 0.47, "electron_phonon_coupling_lambda": 0.17, "transport_electron_phonon_coupling": 0.18, "phonon_energy_below_which_half_of_the_transport_coupling_lies_meV": 71}, "measured": ["Measured: resistivity 50 μΩ cm (300 K).", "Measured: resistivity 28 μΩ cm (rutile, single crystal, in the basal plane, 300 K, resistivity).", "Measured: resistivity 49 μΩ cm (rutile, single crystal, along c, 300 K, resistivity).", "Measured: resistivity 49 μΩ cm (rutile, 300 K)."], "structure": {"cell": {"a": 4.487, "c": 3.162}, "sites": [["Ir", "2a", 0, 0, 0], ["O", "4f", 0.3086, 0.3086, 0]], "relaxed_in": "r²SCAN", "starting_structure": "a measured one from the Crystallography Open Database"}, "ground_state": {"method": "r²SCAN", "program": "dft", "energy_above_hull_meV_per_atom": 0, "magnetic_order": "none"}, "notes_on_the_results": {"notes": ["In μΩ cm, the resistivity is 1207 times the transport coupling, λ_tr, over the square of the plasma energy in eV, times 0.65 for how fully 300 K excites the phonons, and times 0.93 for the rest: the current favours the states that scatter least, and the bands change within kT of the Fermi level. The rise with temperature and the value at 77 K are by Ziman's formula, which at 77 K lay 10 to 80% above the full Boltzmann equation in our tests.", "The wire is a square one along a, the best of three directions at right angles, whose walls scatter every electron diffusely.", "The mean free path isn't scaled to the converged plasma energy, and its convergence with the mesh for the Fermi surface wasn't checked. With an eighth of the points on the mesh for the Fermi surface, the resistivity comes out within 1%, and the wire's differs by 1%. The full mesh's density of states is within 3% of the converged one. The phonons' own mesh wasn't refined. The phonons were calculated directly at only some of the wavevectors that would double the primitive cell, so an instability there could be missed. They are only interpolated at q = (0.5, 0, 0), q = (0.5, 0, 0.5), q = (0.5, 0.5, 0) and q = (0.5, 0.5, 0.5) in the reciprocal axes of the cell that is given."]}, "run_times": {"this_property": ["r²SCAN single point, 2 runs (6 atoms): 3 s (175 k-points) and 10 s (1,408 k-points) on 4 vCPUs.", "r²SCAN relaxation (6 atoms, 588 k-points, 3 steps): 11 s on 4 vCPUs (AMD EPYC).", "r²SCAN DFPT electron–phonon coupling with its ground state, Boltzmann resistivity and Eliashberg equations (6 atoms, 972 k-points, 36-point q-mesh, 18,432-point fine k- and q-mesh): 45 min on 60 vCPUs (Intel Xeon).", "Together these used 45 vCPU-hours."]}}